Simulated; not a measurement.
{"formula": "KTl2NbS4", "space_group": "Pmn2_1", "property": "relaxed structure and formation energy", "method": {"name": "r²SCAN+rVV10", "program": "our DFT code"}, "notes": ["A learned potential took the relaxation's first steps, and DFT finished it. No distortion of lower symmetry was looked for, except any that an order of spins or orbitals brings, so the crystal may be unstable against one.", "The values with spin–orbit coupling rest on a further run, with no atom moved. All the others leave it out. In our tests on six compounds, our DFT code and VASP differed by 0.01 eV per atom on average in the coupling's effect on the formation energy.", "The hull is built from a list of measured and predicted phases of these elements, in the same method. Most of those were relaxed by a learned potential and then loosely by DFT, which in a few left the potential's cell as it was.", "In our tests the cohesive energies of 22 transition metals missed by 0.4 eV per atom on average, and a compound carries its elements' errors in proportion.", "Without spin–orbit coupling, which lowers free atoms of Tl, Pb, Bi and Po, the cohesive energy is too high.", "A label such as S1 counts that element's sites, in the structure's order.", "The formation energy is relative to bcc K, hcp Tl, bcc Nb and orthorhombic S₈.", "Our list of phases has no other structure of this formula, so none was compared.", "The gap in r²SCAN+rVV10 is typically 20 to 30% too narrow, by our tests.", "With spin–orbit coupling a gap in r²SCAN+rVV10 is usually too narrow, so it needn't be nearer the real one than the gap without."], "values": {"formation_energy_eV_per_atom": -0.939, "energy_above_hull_meV_per_atom": 60, "cohesive_energy_eV_per_atom": 4.03, "band_gap_eV": 2.08, "gap_is_direct": false, "least_direct_gap_eV": 2.18, "density_g_per_cm3": 4.43, "volume_Å3_per_atom": 31.38, "magnetic_order": "none", "formation_energy_with_spin_orbit_eV_per_atom": -0.904, "band_gap_with_spin_orbit_eV": 1.93, "least_direct_gap_with_spin_orbit_eV": 2.0, "dimensions_of_bonding": 3, "is_polar": true, "nearest_neighbours_Å": {"Nb–S": 2.27, "Tl–S": 2.84, "K–S": 3.07}, "neighbours": {"K": "5 S at 3.07 to 3.20 Å", "Tl": "4 S at 2.84 to 3.22 Å and 1 Tl at 3.41 Å [TlS₄, all to one side, with angles of 74 to 155°; 1 more S at 3.44 Å]", "Nb": "4 S (1 at 2.27, 1 at 2.29 and 2 at 2.30 Å) [NbS₄ tetrahedron, angles 103 to 116°]", "S1": "1 Nb at 2.27 Å and 2 K at 3.16 and 3.20 Å", "S2": "1 Nb at 2.29 Å, 2 Tl at 2.84 Å and 1 K at 3.07 Å", "S3": "1 Nb at 2.30 Å, 3 Tl (1 at 3.11, 1 at 3.15 and 1 at 3.22 Å) and 1 K at 3.17 Å"}, "shortest_distances_of_other_pairs_Å": {"Tl–Nb": 3.81, "K–Nb": 3.9}, "lowest_mixture_of_other_formulas": [{"formula": "Tl3NbS4", "space_group": "I-43m", "share_of_atoms": 0.667, "formation_energy_eV_per_atom": -0.772, "structure_is_from": "the Materials Project"}, {"formula": "K3NbS4", "space_group": "Pnma", "share_of_atoms": 0.333, "formation_energy_eV_per_atom": -1.453, "structure_is_from": "the Materials Project"}], "energy_above_that_mixture_meV_per_atom": 60}, "structure": {"cell": {"a": 8.629, "b": 9.369, "c": 6.21}, "sites": [["K", "2a", 0, 0.0999, 0], ["Tl", "4b", 0.1977, 0.3444, 0.4787], ["Nb", "2a", 0, 0.7897, 0.5806], ["S", "2a", 0, 0.0252, 0.4965], ["S", "2a", 0, 0.7738, 0.9489], ["S", "4b", 0.2255, 0.6759, 0.4846]], "relaxed_in": "r²SCAN+rVV10", "before_relaxation": {"source": "a calculated one from the Alexandria database", "space_group": "Pmn2_1", "cell": {"a": 8.961, "b": 9.428, "c": 6.391}, "sites": [["K", "2a", 0, 0.1068, 0], ["Tl", "4b", 0.2063, 0.3404, 0.4731], ["Nb", "2a", 0, 0.7948, 0.5876], ["S", "2a", 0, 0.0294, 0.4984], ["S", "2a", 0, 0.781, 0.9482], ["S", "4b", 0.2178, 0.6802, 0.4926]]}}, "notes_on_the_results": {"notes": ["Through its 4 S, Tl shares edges with 2 Tl and 1 Nb, and corners with 3 Tl (Tl–S–Tl 133 to 155°) and 2 Nb. Through its 4 S, Nb shares edges with 2 Tl, and corners with 4 Tl. That count leaves out K.", "No moments survive from a start with parallel spins.", "The band gap is indirect, from Γ to the zone-boundary point k = (0.5, 0, 0). The least direct gap lies at the zone-boundary point k = (0.5, 0, 0.5). Here k is in the reciprocal axes of the conventional cell."], "on_the_method": {"known_error": "On compounds with a large volume per atom in our tests, it missed measured formation enthalpies by 0.06 eV per atom and volumes by 1.7% on average. Its competing phases and elements may have used any of our builds. Put on one zero, their energies agreed within 0.13 meV per atom in nine of ten, but about one magnetic run in fifty ended in another state."}}, "run_times": {"relaxation_and_ground_state": ["The learned potential PET-MAD, first guess at the structure, which DFT may not use (16 atoms): 9 s on 4 vCPUs (Intel Xeon).", "Our DFT code, r²SCAN+rVV10 single point, 2 runs (16 atoms): 17 s (16 k-points) and 41 s (24 k-points, spin-polarised) on 4 vCPUs (Intel Xeon).", "Our DFT code, r²SCAN+rVV10 relaxation, 2 runs (16 atoms): 12 s (24 k-points, 8 steps) and 14 s (72 k-points, 2 steps) on 16 vCPUs (Intel Xeon).", "Our DFT code, r²SCAN+rVV10 single point with band energies (16 atoms, 24 k-points, bands at 58 k-points): 17 s on 16 vCPUs (Intel Xeon).", "Our DFT code, r²SCAN+rVV10 single point with band energies (16 atoms, 24 k-points, bands at 12 k-points): 11 s on 4 vCPUs (AMD EPYC).", "Our DFT code, r²SCAN+rVV10+SOC single point with band energies, 2 runs (16 atoms, 16 k-points): 33 s (bands at 13 k-points) and 35 s (with a search for the band edges over many further k-points) on 16 vCPUs (Intel Xeon).", "Together these used 35 vCPU-minutes."]}}